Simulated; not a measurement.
{"formula": "Fe4Pd5Cu", "space_group": "P4/mmm", "property": "plasma frequency and Fermi velocity", "method": {"name": "r²SCAN", "program": "The DFT code and BoltzTraP2 26.3.1", "known_error": "In our tests on 28 metals, its plasma frequencies missed the measured ones by 13% in the median and were mostly too high, most of all in the magnets Fe and FeSn, at 1.7 and 2.6 times the measured."}, "notes": ["BoltzTraP2 interpolated the bands from 420 irreducible k-points. The sums over the Fermi surface are at 300 K, without spin–orbit coupling. The plasma frequency is Drude's, unscreened. All electrons are taken to have one mean free path λ, which isn't calculated. Correlations that make electrons heavier are left out.", "These are the figures of the magnetic order that is given, and can change much with that order.", "The remaining notes are on the crystal's structure and ground state.", "r²SCAN puts the magnetic metals Cr, Fe and Co too low in energy beside many of their compounds, so one that has been made can seem unstable, most of all where that element is among its competing phases.", "r²SCAN can give a metal moments that are too large, or that the real one lacks, and can choose the wrong order."], "values": {"plasma_frequency_eV": 6.38, "rms_fermi_velocity_1e5_m_per_s": 5.76, "resistivity_times_mean_free_path_1e-16_ohm_m2": 8.66, "lowest_plasma_frequency_eV": 6.12, "highest_plasma_frequency_eV": 6.5, "resistivity_times_mean_free_path_along_best_axis_1e-16_ohm_m2": 7.44, "resistivity_times_mean_free_path_along_worst_axis_1e-16_ohm_m2": 12.9, "spin_polarisation_of_current_percent": 48}, "structure": {"cell": {"a": 2.726, "c": 18.346}, "sites": [["Fe", "2g", 0, 0, 0.1011], ["Fe", "2g", 0, 0, 0.3033], ["Pd", "1c", 0.5, 0.5, 0], ["Pd", "2h", 0.5, 0.5, 0.2021], ["Pd", "2h", 0.5, 0.5, 0.4019], ["Cu", "1b", 0, 0, 0.5]], "relaxed_in": "r²SCAN", "starting_structure": "a calculated one from the Alexandria database"}, "ground_state": {"method": "r²SCAN", "program": "dft", "energy_above_hull_meV_per_atom": 20, "magnetic_order": "ferromagnetic"}, "notes_on_the_results": {"notes": ["The plasma frequency is 6.50 eV in the ab plane and 6.12 along c, with a root mean square of 6.38.", "The resistivity times λ is 7.44 × 10⁻¹⁶ Ω m² in the ab plane and 12.9 along c, with a harmonic mean of 8.66.", "The mean plasma frequency is 5.48 eV for the majority spin and 3.26 eV for the minority spin, which add in squares. In these sums the two spins have 0.12 and 0.51 states per eV and atom, with root-mean-square velocities of 11.2 and 3.28 × 10⁵ m/s. With one relaxation time, the current's spin polarisation is 48%, in favour of the majority spin."]}, "run_times": {"this_property": ["r²SCAN single point with band energies, 6 runs (10 atoms, 676 k-points, spin-polarised): from 20 s (bands at 77 k-points) to 44 s (bands at 320 k-points) on 16 vCPUs (AMD EPYC), summing to 3.0 min.", "BoltzTraP2, band interpolation and Boltzmann transport, 3 runs (10 atoms, 26 bands): from 66 s (180 irreducible k-points) to 91 s (420 irreducible k-points) on 4 vCPUs (AMD EPYC), summing to 3.9 min.", "Together these used 63 vCPU-minutes."]}}